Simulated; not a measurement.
{"material": "amorphous SiO₂/largely crystalline HfO₂ with an oxide layer of Li", "family": "dipole layers between amorphous silica and largely crystalline hafnia", "design": {"dopant": "Li", "codopant": null, "share": 50}, "added_cations_1e14_per_cm2": {"Li": 7.26}, "method": "Learned potentials made this structure. NEP89 quenched the two films, and PET-MAD relaxed them, and then, with every mass set to 25 u, melted the middle of the stack at 5000 K, held it at 3200 K for 4.5 ps, cooled it to 1400 K in 9 ps and then to 100 K, and relaxed it. r²SCAN at 500 eV (PAW, Γ point, dipole correction) then relaxed it for up to 12 steps, towards 0.12 eV/Å. Atoms tagged 0 stayed where the potentials put them, and those tagged 2 moved as one body. The undoped stacks' and crystalline oxides' values were calculated beforehand in the DFT code, with the same PAW files. A threshold shift is the vacuum step of a blank, which is the same stack with a layer of HfO₂, less this stack's.", "check_against_measurements": "This method missed its check: for six elements, differences between mean shifts were 0.32 V off, where 0.25 was allowed and predicting no change gives 0.44. That supports a large change's direction, and not its size. The other quantities are unchecked. No measured shift was compared for Li.", "limits": "There is no silicon channel, gate metal or fixed charge, and the layer was put at the interface by hand. The potentials have no explicit long-range electrostatics. PET-MAD's energies favour large dipoles more than r²SCAN's do, so it probably exaggerates differences between layers. The slab's free faces can set its gap. The melt's height is fixed by an assumed volume for each oxide, which the added thickness mostly repeats.", "note": "This is one small glass. Its step scatters from glass to glass by 0.6 to 1.2 V, depending on the layer, so only the mean of many is a prediction. A state's shares are as the DFT code divides it among the atoms, and another division would give other shares.", "zero_of_the_shifts": "The blank only adds HfO₂ to HfO₂, which should shift nothing, yet its vacuum step lies 0.26 ± 0.05 V from that of the stack with no layer, for an unknown cause. So the zero of these shifts is unsure by about that much, and those from the blank were mostly more negative than the measured ones.", "threshold_shift_of_all_cells_V": {"mean": -0.852, "standard_error": 0.079, "cells": 126, "mean_from_the_stack_with_no_layer": -0.586}, "r2SCAN": {"vacuum_step_hafnia_less_silica_eV": -2.4, "slab_gap_eV": 2.606, "highest_filled_state_shares": {"O": 0.94, "Si": 0.04, "Hf": 0.0, "Li": 0.02}, "lowest_empty_state_shares": {"O": 0.39, "Si": 0.0, "Hf": 0.61, "Li": 0.0}, "threshold_shift_V": 1.393, "largest_force_left_eV_per_angstrom": 0.074, "dopants": {"Li": {"effective_coordination_number": 2.85, "oxygen_bond_angstrom": 1.942, "share_of_its_oxygens_on_Si": 0.89, "share_of_its_oxygens_on_Hf": 0.28}}, "Si_O_Si_bridges": 42, "oxygens_on_one_Si": 12, "O_O_bonds": 0}, "structure_from_the_learned_potentials": {"cell_angstrom": [10.5, 10.5, 27.0], "elements": "O Si O Si O O O O O O Si O Si O O O O Si O Si O O O Si O O Si O O O O Si Si Si O O Si O Si O O O O O O O Si Si Si O Si O Si Si O Si O O O O Si O Si Si O O O O O O Si O O Hf O O Hf Hf Hf Hf O Hf O O Hf O Hf Hf Hf Hf O Hf O O O Hf O O Hf Hf O O O O O O O O O O O Hf Hf O O O O O Hf O Hf Hf O Hf Hf O O O Hf O O O O O O O Hf O O O O O O O O Li Li Li Li O O O Li Li Li Li", "tags": "011100111010010010100100011001100000111000110001110100000111101111111011211212222112122221111221122112222122121211212221211211122221121111121211111111111111", "positions_angstrom": [[3.092, 1.121, 7.482], [0.562, 9.359, 13.353], [5.328, 5.978, 9.713], [5.919, 9.038, 12.772], [2.183, 6.984, 5.69], [3.866, 6.94, 7.731], [1.735, 2.37, 9.304], [0.034, 7.159, 10.293], [3.471, 1.186, 11.737], [9.058, 6.115, 8.4], [3.222, 0.261, 13.012], [5.565, 9.463, 7.323], [1.804, 0.98, 8.447], [0.512, 4.655, 9.622], [3.583, 2.873, 5.667], [0.832, 9.074, 6.329], [8.312, 3.814, 10.434], [8.568, 6.41, 6.889], [1.813, 10.189, 9.358], [7.041, 9.083, 7.885], [3.903, 4.361, 7.964], [10.263, 8.108, 12.645], [1.005, 6.893, 8.002], [4.42, 4.039, 6.45], [9.868, 6.897, 6.0], [6.487, 8.334, 14.127], [7.872, 10.208, 10.551], [9.535, 0.22, 5.321], [8.294, 2.97, 7.95], [0.34, 2.725, 11.627], [4.562, 9.825, 13.217], [8.001, 0.454, 5.853], [0.483, 0.132, 6.055], [3.167, 1.306, 5.876], [6.786, 10.088, 5.116], [8.024, 4.979, 6.266], [2.79, 5.494, 11.482], [5.566, 7.853, 11.683], [7.552, 3.279, 14.434], [7.524, 7.674, 7.131], [7.779, 2.079, 5.675], [0.487, 0.898, 7.502], [7.152, 9.128, 9.496], [9.533, 5.558, 12.114], [7.997, 10.326, 7.383], [5.934, 3.531, 6.657], [3.774, 6.914, 6.086], [7.462, 2.754, 9.454], [1.162, 3.357, 10.428], [1.998, 9.691, 12.555], [7.532, 3.424, 6.599], [2.52, 3.912, 11.29], [3.947, 5.738, 8.838], [5.308, 9.598, 5.726], [4.627, 8.132, 5.375], [0.841, 7.464, 6.478], [4.285, 0.281, 5.309], [5.92, 3.04, 9.577], [7.698, 1.242, 10.044], [10.154, 0.146, 13.496], [8.221, 4.629, 11.79], [4.343, 5.45, 5.622], [0.048, 6.101, 9.052], [5.569, 6.293, 11.274], [8.366, 3.577, 13.058], [1.586, 6.229, 12.252], [4.271, 5.704, 12.159], [2.825, 6.047, 9.955], [9.417, 9.991, 10.739], [1.712, 0.873, 5.244], [0.091, 6.774, 11.868], [2.624, 1.13, 14.259], [3.888, 3.062, 19.878], [6.57, 8.279, 16.166], [5.958, 2.996, 16.616], [9.089, 8.308, 21.832], [1.591, 8.466, 16.526], [10.386, 3.057, 21.46], [2.474, 8.31, 20.36], [5.138, 3.058, 21.462], [6.609, 10.058, 20.07], [6.758, 1.123, 16.51], [5.556, 10.102, 16.147], [9.138, 6.556, 19.875], [9.305, 9.903, 17.71], [9.088, 1.31, 21.832], [10.385, 6.557, 21.46], [10.387, 10.056, 21.461], [7.723, 1.307, 20.357], [1.624, 4.529, 16.241], [2.742, 4.753, 18.228], [4.3, 3.022, 17.851], [7.03, 9.99, 12.016], [9.138, 10.056, 19.875], [3.84, 8.31, 21.836], [6.594, 4.959, 16.511], [2.77, 8.302, 18.28], [3.839, 4.814, 21.836], [2.473, 4.81, 20.361], [3.958, 6.516, 17.716], [2.406, 6.534, 16.308], [1.03, 4.808, 21.883], [3.839, 1.311, 21.835], [9.089, 4.809, 21.833], [1.36, 6.559, 20.072], [2.838, 1.296, 18.14], [9.139, 3.058, 19.874], [6.282, 8.307, 21.88], [8.083, 9.907, 16.137], [6.611, 3.057, 20.072], [5.232, 4.918, 18.016], [5.137, 10.057, 21.462], [1.979, 1.266, 16.21], [7.945, 8.331, 18.226], [6.281, 1.307, 21.883], [0.563, 2.671, 16.86], [1.36, 3.058, 20.073], [1.36, 10.06, 20.072], [7.724, 4.807, 20.357], [8.344, 1.372, 17.952], [2.472, 1.309, 20.361], [9.132, 6.587, 17.796], [10.427, 8.093, 17.613], [7.723, 8.308, 20.357], [4.254, 9.992, 17.815], [7.971, 4.797, 18.21], [5.404, 1.178, 18.127], [3.888, 10.059, 19.877], [5.136, 6.557, 21.461], [6.609, 6.557, 20.07], [3.889, 6.56, 19.876], [8.41, 3.584, 15.853], [10.413, 5.093, 17.325], [1.031, 8.308, 21.884], [6.43, 4.446, 14.511], [0.502, 10.451, 16.859], [9.366, 3.271, 17.637], [5.295, 6.486, 15.974], [6.893, 5.571, 11.864], [1.031, 1.307, 21.884], [1.217, 4.111, 14.439], [6.281, 4.806, 21.882], [5.262, 8.202, 17.799], [2.968, 9.937, 16.275], [7.218, 1.7, 14.561], [4.488, 2.31, 10.503], [2.102, 2.717, 13.002], [10.402, 3.832, 13.162], [10.148, 0.963, 11.737], [7.899, 6.615, 16.229], [0.99, 8.632, 14.726], [3.115, 3.065, 16.224], [8.356, 0.138, 13.907], [5.396, 5.99, 14.06], [0.262, 9.248, 9.774], [2.833, 10.143, 10.739]]}, "structure_after_r2SCAN": {"cell_angstrom": [10.5, 10.5, 27.0], "elements": "O Si O Si O O O O O O Si O Si O O O O Si O Si O O O Si O O Si O O O O Si Si Si O O Si O Si O O O O O O O Si Si Si O Si O Si Si O Si O O O O Si O Si Si O O O O O O Si O O Hf O O Hf Hf Hf Hf O Hf O O Hf O Hf Hf Hf Hf O Hf O O O Hf O O Hf Hf O O O O O O O O O O O Hf Hf O O O O O Hf O Hf Hf O Hf Hf O O O Hf O O O O O O O Hf O O O O O O O O Li Li Li Li O O O Li Li Li Li", "tags": "011100111010010010100100011001100000111000110001110100000111101111111011211212222112122221111221122112222122121211212221211211122221121111121211111111111111", "positions_angstrom": [[3.092, 1.121, 7.482], [0.721, 9.271, 13.273], [5.345, 5.907, 9.703], [6.048, 8.939, 12.693], [2.183, 6.984, 5.69], [3.866, 6.94, 7.731], [1.757, 2.375, 9.276], [0.037, 7.117, 10.303], [3.631, 1.029, 11.606], [9.058, 6.115, 8.4], [3.354, 0.112, 12.875], [5.565, 9.463, 7.323], [1.804, 0.98, 8.447], [0.541, 4.648, 9.605], [3.583, 2.873, 5.667], [0.832, 9.074, 6.329], [8.366, 3.814, 10.379], [8.568, 6.41, 6.889], [1.824, 10.185, 9.349], [7.041, 9.083, 7.885], [3.903, 4.361, 7.964], [10.298, 8.055, 12.657], [1.005, 6.893, 8.002], [4.42, 4.039, 6.45], [9.868, 6.897, 6.0], [6.711, 8.244, 14.004], [7.95, 10.195, 10.513], [9.535, 0.22, 5.321], [8.294, 2.97, 7.95], [0.401, 2.7, 11.606], [4.675, 9.673, 13.158], [8.001, 0.454, 5.853], [0.483, 0.132, 6.055], [3.167, 1.306, 5.876], [6.786, 10.088, 5.116], [8.024, 4.979, 6.266], [2.818, 5.467, 11.473], [5.696, 7.768, 11.604], [7.732, 3.015, 14.328], [7.524, 7.674, 7.131], [7.779, 2.079, 5.675], [0.487, 0.898, 7.502], [7.175, 9.134, 9.488], [9.544, 5.515, 12.145], [7.997, 10.326, 7.383], [5.934, 3.531, 6.657], [3.774, 6.914, 6.086], [7.501, 2.733, 9.44], [1.198, 3.352, 10.403], [2.121, 9.558, 12.404], [7.532, 3.424, 6.599], [2.573, 3.889, 11.244], [3.947, 5.738, 8.838], [5.308, 9.598, 5.726], [4.627, 8.132, 5.375], [0.841, 7.464, 6.478], [4.285, 0.281, 5.309], [5.961, 2.99, 9.571], [7.794, 1.237, 10.047], [10.347, 0.076, 13.455], [8.271, 4.546, 11.774], [4.343, 5.45, 5.622], [0.05, 6.086, 9.04], [5.62, 6.2, 11.259], [8.492, 3.417, 12.96], [1.599, 6.171, 12.25], [4.301, 5.665, 12.162], [2.848, 6.077, 9.97], [9.488, 9.942, 10.711], [1.712, 0.873, 5.244], [0.104, 6.721, 11.869], [2.76, 0.965, 14.132], [4.215, 2.81, 19.753], [6.83, 8.039, 15.996], [6.273, 2.743, 16.569], [9.415, 8.057, 21.707], [1.881, 8.236, 16.368], [10.712, 2.806, 21.335], [2.801, 8.058, 20.234], [5.464, 2.806, 21.337], [6.936, 9.806, 19.945], [7.044, 0.859, 16.413], [5.824, 9.864, 16.036], [9.464, 6.305, 19.749], [9.594, 9.64, 17.586], [9.415, 1.059, 21.707], [10.712, 6.305, 21.335], [10.713, 9.805, 21.336], [8.049, 1.056, 20.232], [1.898, 4.301, 16.131], [3.033, 4.513, 18.107], [4.587, 2.773, 17.726], [7.131, 9.945, 11.982], [9.464, 9.805, 19.75], [4.166, 8.059, 21.71], [6.855, 4.73, 16.389], [3.058, 8.066, 18.145], [4.166, 4.563, 21.711], [2.8, 4.559, 20.236], [4.242, 6.284, 17.576], [2.682, 6.302, 16.174], [1.356, 4.556, 21.757], [4.166, 1.059, 21.71], [9.416, 4.558, 21.708], [1.687, 6.308, 19.946], [3.131, 1.06, 18.028], [9.466, 2.806, 19.749], [6.609, 8.055, 21.755], [8.349, 9.635, 16.043], [6.937, 2.806, 19.946], [5.512, 4.69, 17.888], [5.463, 9.805, 21.336], [2.231, 1.034, 16.103], [8.257, 8.07, 18.135], [6.608, 1.056, 21.758], [0.827, 2.439, 16.727], [1.686, 2.806, 19.948], [1.687, 9.808, 19.947], [8.05, 4.556, 20.232], [8.645, 1.122, 17.83], [2.799, 1.058, 20.236], [9.405, 6.345, 17.661], [10.699, 7.828, 17.402], [8.049, 8.057, 20.232], [4.534, 9.746, 17.68], [8.252, 4.554, 18.084], [5.694, 0.916, 18.024], [4.215, 9.807, 19.752], [5.463, 6.305, 21.335], [6.936, 6.306, 19.945], [4.215, 6.309, 19.751], [8.651, 3.354, 15.703], [10.678, 4.845, 17.188], [1.358, 8.056, 21.759], [6.555, 4.123, 14.444], [0.804, 10.21, 16.804], [9.626, 3.034, 17.487], [5.539, 6.242, 15.821], [6.895, 5.424, 11.9], [1.358, 1.056, 21.759], [1.467, 3.946, 14.328], [6.608, 4.555, 21.757], [5.554, 7.95, 17.66], [3.252, 9.721, 16.139], [7.44, 1.436, 14.459], [4.556, 2.205, 10.409], [2.203, 2.624, 12.956], [10.52, 3.773, 13.143], [10.282, 0.906, 11.668], [8.157, 6.379, 16.101], [1.246, 8.512, 14.6], [3.395, 2.827, 16.106], [8.497, -0.105, 13.66], [5.363, 5.507, 13.968], [0.328, 9.186, 9.763], [3.007, 9.994, 10.576]]}, "run_times": ["melt and quench of 2 cells with the learned potential PET-MAD, 64 runs (156 atoms): 1,979 to 5,468 s each on 4 vCPUs (AMD EPYC, Intel Xeon).", "r²SCAN relaxation, 126 runs (156 atoms): 79 to 797 s each on 16 vCPUs (AMD EPYC, Intel Xeon).", "HSE06 single point, 4 runs (156 atoms): 360 to 636 s each on 16 vCPUs (AMD EPYC, Intel Xeon)."]}